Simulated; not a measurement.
{"material": "amorphous SiO₂/largely crystalline HfO₂ with an oxide layer of 75% Eu and 25% La", "family": "dipole layers between amorphous silica and largely crystalline hafnia", "design": {"dopant": "Eu", "codopant": "La", "share": 25}, "added_cations_1e14_per_cm2": {"Eu": 5.44, "La": 1.81}, "method": "Learned potentials made this structure. NEP89 quenched the two films, and PET-MAD relaxed them, and then, with every mass set to 25 u, melted the middle of the stack at 5000 K, held it at 3200 K for 4.5 ps, cooled it to 1400 K in 9 ps and then to 100 K, and relaxed it. r²SCAN in VASP at 420 eV (PAW, Γ point, dipole correction) then relaxed it for up to 12 steps, towards 0.12 eV/Å. Atoms tagged 0 stayed where the potentials put them, and those tagged 2 moved as one body. A threshold shift is the vacuum step of a blank, which is the same stack with a layer of HfO₂, less this stack's. The learned potential is poor for open 4f shells, so it melted Y in place of Eu, and only the DFT relaxation tells the two apart. There Eu is trivalent, with its 4f electrons held in the core, so their levels are left out of the gap. Our DFT code has no PAW file of Eu, Gd or Yb with 4f in the core, so VASP calculated these cells. The undoped ones are our DFT code's.", "check_against_measurements": "This method missed its check: for six elements, differences between mean shifts were 0.32 V off, where 0.25 was allowed and predicting no change gives 0.44. That supports a large change's direction, and not its size. The other quantities are unchecked. No measured shift was compared for Eu.", "limits": "There is no silicon channel, gate metal or fixed charge, and the layer was put at the interface by hand. The potentials have no explicit long-range electrostatics. PET-MAD's energies favour large dipoles more than r²SCAN's do, so it probably exaggerates differences between layers. The slab's free faces can set its gap. The melt's height is fixed by an assumed volume for each oxide, which the added thickness mostly repeats.", "note": "This is one small glass. Its step scatters from glass to glass by 0.6 to 1.2 V, depending on the layer, so only the mean of many is a prediction. A state's shares are of its weight inside VASP's PAW spheres, and another division would give other shares.", "zero_of_the_shifts": "The blank only adds HfO₂ to HfO₂, which should shift nothing, yet its vacuum step lies 0.26 ± 0.05 V from that of the stack with no layer, for an unknown cause. So the zero of these shifts is unsure by about that much, and those from the blank were mostly more negative than the measured ones.", "threshold_shift_of_all_cells_V": {"mean": -0.453, "standard_error": 0.068, "cells": 128, "mean_from_the_stack_with_no_layer": -0.188}, "r2SCAN": {"vacuum_step_hafnia_less_silica_eV": -1.411, "slab_gap_eV": 4.035, "highest_filled_state_shares": {"O": 0.84, "Si": 0.0, "Hf": 0.04, "Eu": 0.11, "La": 0.0}, "lowest_empty_state_shares": {"O": 0.14, "Si": 0.0, "Hf": 0.86, "Eu": 0.0, "La": 0.0}, "threshold_shift_V": 0.116, "largest_force_left_eV_per_angstrom": 0.325, "dopants": {"Eu": {"effective_coordination_number": 5.64, "oxygen_bond_angstrom": 2.316, "share_of_its_oxygens_on_Si": 0.56, "share_of_its_oxygens_on_Hf": 0.48}, "La": {"effective_coordination_number": 4.81, "oxygen_bond_angstrom": 2.388, "share_of_its_oxygens_on_Si": 0.36, "share_of_its_oxygens_on_Hf": 0.82}}, "Si_O_Si_bridges": 40, "oxygens_on_one_Si": 16, "O_O_bonds": 0}, "structure_from_the_learned_potentials": {"cell_angstrom": [10.5, 10.5, 29.0], "elements": "O O Si O O O O Si O O O Si O O O Si O Si Si O O O O O O O Si O Si Si O O O Si O O Si O Si O Si O O O O Si O O Si O Si O O O O Si O O Si O O Si Si O O Si Si O Si Si O O O O Hf O O O O O O O O O Hf Hf O Hf Hf O O Hf O Hf O O O Hf O Hf Hf O O O O O O Hf Hf O O O Hf Hf O O Hf O Hf O O Hf O O O Hf O O O O Hf Hf O Hf O O O Hf O O O O Hf Hf O Eu Eu O Eu O O O O La Eu O O O O O O Eu La Eu", "tags": "10001001100001100100101100100110101011111001100111110011100001001111001122121112221222121112211211212121222122111212121122221221111222112111212111111111111111111111", "positions_angstrom": [[6.442, 8.94, 9.77], [10.329, 9.98, 5.308], [3.38, 1.358, 6.011], [6.757, 5.049, 8.205], [0.724, 9.492, 9.861], [6.169, 8.656, 5.508], [4.841, 9.188, 7.69], [3.387, 8.039, 11.094], [8.217, 4.43, 12.859], [3.032, 5.545, 5.083], [8.821, 7.913, 5.384], [7.364, 7.682, 6.052], [7.902, 3.769, 6.236], [8.622, 7.363, 10.099], [3.224, 1.807, 10.184], [0.332, 0.782, 6.127], [10.494, 8.426, 7.417], [4.276, 2.001, 8.979], [10.331, 9.633, 8.506], [9.469, 2.91, 8.232], [9.363, 4.061, 10.686], [4.723, 3.605, 8.832], [5.615, 5.751, 10.457], [5.348, 0.798, 9.27], [10.488, 4.592, 6.528], [1.016, 7.548, 5.118], [10.289, 3.478, 9.499], [3.54, 8.05, 5.746], [9.413, 3.357, 6.672], [7.971, 4.287, 14.51], [0.468, 10.45, 17.936], [0.295, 0.471, 7.73], [0.635, 2.255, 10.096], [10.304, 8.426, 5.786], [2.932, 6.517, 10.769], [1.853, 0.997, 5.691], [0.899, 9.605, 11.475], [4.756, 7.904, 11.965], [1.884, 1.928, 11.035], [5.059, 1.132, 14.876], [0.57, 9.945, 16.343], [9.912, 2.078, 5.804], [6.963, 6.157, 5.748], [6.871, 3.499, 10.571], [0.829, 4.643, 9.018], [3.625, 4.202, 5.849], [1.872, 6.428, 7.249], [2.125, 8.65, 11.929], [7.849, 8.376, 9.145], [3.784, 9.149, 9.972], [6.008, 4.469, 9.541], [1.45, 0.623, 11.905], [3.558, 1.579, 7.618], [3.666, 2.724, 5.16], [2.247, 3.086, 12.116], [5.123, 9.666, 9.197], [4.661, 5.533, 12.869], [4.324, 0.111, 5.544], [2.386, 6.914, 5.765], [5.187, 4.408, 6.217], [7.48, 7.823, 7.651], [5.639, 6.512, 11.937], [4.714, 9.126, 6.089], [2.556, 3.998, 7.073], [10.048, 9.274, 12.298], [8.174, 3.331, 11.596], [5.901, 2.382, 15.501], [0.063, 0.505, 15.228], [6.7, 4.818, 6.594], [1.29, 4.928, 7.485], [7.147, 2.846, 14.552], [8.774, 9.719, 8.91], [6.338, 5.784, 23.852], [1.088, 8.538, 22.092], [2.73, 3.838, 18.011], [1.079, 5.81, 21.901], [9.525, 1.787, 19.439], [4.139, 7.838, 15.483], [6.225, 9.836, 20.273], [4.591, 8.54, 22.08], [4.59, 0.565, 21.895], [6.338, 0.534, 23.848], [9.895, 9.853, 20.277], [2.835, 5.785, 23.846], [9.84, 9.658, 22.389], [8.086, 1.821, 23.485], [4.254, 7.576, 18.665], [8.086, 7.07, 23.482], [0.961, 0.794, 19.741], [2.827, 5.037, 20.035], [8.568, 6.995, 17.977], [4.588, 1.823, 23.479], [4.586, 3.288, 22.09], [4.627, 0.625, 19.583], [6.276, 4.574, 20.246], [9.837, 8.223, 23.917], [1.295, 7.61, 18.559], [8.069, 0.552, 19.848], [6.335, 8.225, 23.904], [4.734, 5.959, 19.787], [4.587, 7.075, 23.474], [7.555, 9.51, 14.644], [6.335, 2.975, 23.913], [9.655, 6.802, 14.281], [1.083, 3.286, 22.089], [9.834, 5.781, 23.852], [8.093, 8.535, 22.092], [9.861, 8.489, 18.599], [9.833, 4.405, 22.382], [9.834, 2.973, 23.91], [6.48, 1.802, 19.733], [9.837, 4.618, 20.25], [8.185, 5.788, 19.658], [2.834, 4.406, 22.382], [8.063, 9.647, 18.406], [2.841, 8.224, 23.903], [2.914, 7.78, 17.125], [9.841, 0.532, 23.861], [2.601, 5.106, 12.179], [2.63, 5.933, 16.511], [2.835, 2.974, 23.909], [2.84, 9.657, 22.378], [8.093, 0.559, 21.904], [4.588, 5.81, 21.897], [5.021, 10.075, 17.898], [1.086, 1.821, 23.481], [2.842, 0.533, 23.846], [1.575, 2.499, 19.041], [7.036, 5.451, 15.144], [4.178, 2.375, 18.66], [6.127, 3.338, 18.489], [6.337, 4.406, 22.384], [8.084, 3.282, 22.089], [1.084, 7.072, 23.481], [6.378, 7.985, 16.694], [4.705, 3.49, 15.609], [8.085, 5.809, 21.9], [0.884, 5.939, 19.781], [4.706, 4.826, 18.1], [2.796, 10.369, 20.088], [1.083, 0.563, 21.9], [2.1, 9.435, 16.2], [6.344, 9.658, 22.379], [6.286, 8.553, 18.539], [7.069, 6.847, 12.528], [4.613, 5.675, 15.119], [8.245, 7.518, 15.692], [0.877, 4.866, 18.095], [9.198, 6.701, 12.094], [6.592, 2.127, 16.938], [6.507, 7.04, 19.853], [8.487, 1.873, 12.162], [7.928, 4.287, 18.258], [9.924, 3.156, 17.62], [5.51, 9.549, 15.493], [1.848, 3.049, 16.379], [9.427, 4.117, 15.276], [10.08, 8.639, 16.482], [9.766, 7.142, 20.131], [0.821, 5.696, 12.626], [2.685, 4.645, 14.174], [8.993, 0.233, 13.594], [2.818, 2.319, 14.573], [0.718, 5.494, 14.888]]}, "structure_after_r2SCAN": {"cell_angstrom": [10.5, 10.5, 29.0], "elements": "O O Si O O O O Si O O O Si O O O Si O Si Si O O O O O O O Si O Si Si O O O Si O O Si O Si O Si O O O O Si O O Si O Si O O O O Si O O Si O O Si Si O O Si Si O Si Si O O O O Hf O O O O O O O O O Hf Hf O Hf Hf O O Hf O Hf O O O Hf O Hf Hf O O O O O O Hf Hf O O O Hf Hf O O Hf O Hf O O Hf O O O Hf O O O O Hf Hf O Hf O O O Hf O O O O Hf Hf O Eu Eu O Eu O O O O La Eu O O O O O O Eu La Eu", "tags": "10001001100001100100101100100110101011111001100111110011100001001111001122121112221222121112211211212121222122111212121122221221111222112111212111111111111111111111", "positions_angstrom": [[6.434, 8.954, 9.784], [10.329, 9.98, 5.308], [3.38, 1.358, 6.011], [6.757, 5.049, 8.205], [0.757, 9.472, 9.836], [6.169, 8.656, 5.508], [4.841, 9.188, 7.69], [3.329, 8.036, 11.104], [7.827, 4.293, 12.628], [3.032, 5.545, 5.083], [8.821, 7.913, 5.384], [7.364, 7.682, 6.052], [7.902, 3.769, 6.236], [8.539, 7.302, 10.036], [3.192, 1.774, 10.141], [0.332, 0.782, 6.127], [10.494, 8.426, 7.417], [4.277, 2.004, 8.974], [10.331, 9.633, 8.506], [9.469, 2.91, 8.232], [9.27, 4.091, 10.618], [4.723, 3.605, 8.832], [5.601, 5.765, 10.486], [5.342, 0.798, 9.277], [10.488, 4.592, 6.528], [1.016, 7.548, 5.118], [10.271, 3.497, 9.488], [3.54, 8.05, 5.746], [9.413, 3.357, 6.672], [7.451, 4.049, 14.224], [-0.518, 10.547, 17.428], [0.295, 0.471, 7.73], [0.589, 2.264, 10.087], [10.304, 8.426, 5.786], [2.888, 6.525, 10.79], [1.853, 0.997, 5.691], [0.842, 9.586, 11.465], [4.655, 7.928, 12.105], [1.85, 1.893, 10.982], [4.543, 0.954, 14.539], [-0.253, 10.058, 15.867], [9.912, 2.078, 5.804], [6.963, 6.157, 5.748], [6.764, 3.42, 10.373], [0.827, 4.65, 9.021], [3.625, 4.202, 5.849], [1.872, 6.428, 7.249], [2.125, 8.71, 11.97], [7.826, 8.383, 9.132], [3.806, 9.133, 10.004], [5.946, 4.511, 9.5], [1.406, 0.611, 11.877], [3.558, 1.579, 7.618], [3.666, 2.724, 5.16], [2.205, 3.049, 12.055], [5.116, 9.668, 9.195], [4.491, 5.512, 12.857], [4.324, 0.111, 5.544], [2.386, 6.914, 5.765], [5.187, 4.408, 6.217], [7.48, 7.823, 7.651], [5.52, 6.464, 12.0], [4.714, 9.126, 6.089], [2.556, 3.998, 7.073], [9.967, 9.201, 12.186], [8.027, 3.259, 11.369], [5.536, 2.046, 15.254], [-0.626, 0.673, 14.77], [6.7, 4.818, 6.594], [1.29, 4.928, 7.485], [6.671, 2.573, 14.202], [8.779, 9.711, 8.936], [5.283, 5.814, 23.221], [0.033, 8.568, 21.46], [1.79, 3.884, 17.627], [0.024, 5.841, 21.269], [8.523, 1.78, 19.072], [3.034, 7.648, 14.929], [5.22, 9.792, 19.634], [3.536, 8.57, 21.448], [3.535, 0.595, 21.263], [5.283, 0.564, 23.216], [8.842, 9.842, 19.667], [1.78, 5.816, 23.214], [8.785, 9.688, 21.758], [7.031, 1.851, 22.853], [3.328, 7.61, 18.076], [7.032, 7.1, 22.85], [-0.057, 0.833, 19.217], [1.814, 5.098, 19.448], [7.513, 7.11, 17.386], [3.533, 1.853, 22.847], [3.531, 3.319, 21.458], [3.624, 0.572, 18.971], [5.246, 4.58, 19.641], [8.782, 8.253, 23.285], [0.292, 7.662, 17.974], [6.995, 0.575, 19.203], [5.28, 8.256, 23.272], [3.781, 6.007, 19.208], [3.532, 7.105, 22.842], [6.8, 9.38, 13.997], [5.28, 3.006, 23.282], [9.325, 6.587, 14.144], [0.028, 3.316, 21.457], [8.78, 5.811, 23.221], [7.038, 8.565, 21.46], [8.854, 8.559, 17.991], [8.778, 4.435, 21.75], [8.779, 3.004, 23.278], [5.401, 1.803, 19.218], [8.806, 4.658, 19.626], [7.165, 5.85, 19.043], [1.779, 4.436, 21.75], [7.058, 9.683, 17.748], [1.786, 8.255, 23.271], [1.98, 7.85, 16.628], [8.786, 0.563, 23.229], [2.499, 5.053, 12.19], [1.848, 5.867, 16.397], [1.78, 3.005, 23.277], [1.786, 9.688, 21.746], [7.038, 0.59, 21.272], [3.534, 5.84, 21.265], [4.028, 10.034, 17.314], [0.031, 1.852, 22.849], [1.787, 0.564, 23.214], [0.567, 2.552, 18.579], [6.515, 5.196, 14.852], [3.194, 2.358, 18.078], [5.161, 3.282, 17.871], [5.282, 4.437, 21.752], [7.029, 3.312, 21.458], [0.029, 7.102, 22.849], [5.351, 7.772, 15.923], [4.479, 3.238, 15.674], [7.03, 5.84, 21.268], [-0.147, 5.987, 19.149], [3.802, 4.849, 17.562], [1.772, 10.359, 19.519], [0.028, 0.593, 21.268], [1.29, 9.595, 15.788], [5.289, 9.688, 21.747], [5.344, 8.556, 17.775], [6.928, 6.837, 12.636], [4.172, 5.618, 15.255], [7.512, 7.408, 15.003], [-0.152, 4.9, 17.481], [9.132, 6.453, 11.958], [6.248, 1.832, 16.703], [5.512, 7.077, 19.172], [8.36, 1.782, 11.782], [6.878, 4.36, 17.682], [8.902, 3.122, 17.255], [4.618, 9.186, 14.32], [1.138, 3.1, 15.927], [8.863, 3.857, 14.983], [9.188, 8.803, 15.904], [8.751, 7.17, 19.492], [0.683, 5.557, 12.491], [2.503, 4.516, 14.12], [8.46, 0.087, 13.168], [2.399, 2.151, 14.42], [0.311, 5.179, 14.831]]}, "run_times": ["melt and quench of 2 cells with the learned potential PET-MAD, 64 runs (164 atoms): 1,841 to 7,386 s each on 4 vCPUs (AMD EPYC, Intel Xeon).", "r²SCAN relaxation in VASP, 128 runs (164 atoms): 1,684 to 7,032 s each on 16 vCPUs (AMD EPYC, Intel Xeon).", "HSE06 single point in VASP, 4 runs (164 atoms): 1,469 to 5,395 s each on 16 vCPUs (AMD EPYC, Intel Xeon)."]}